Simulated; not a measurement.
{"step": "TiI4* → TiI3* + I*", "covered_by": "Al*, 24 in the cell, or 17.1 a nm²", "face": "Al₃Ti(110)", "about": "Part of a network of reactions for the thermal atomic layer deposition of Al3Ti on itself. The slab was cut from the crystal at rev-vdW-DF2's lattice (a = 3.833, c = 8.610 Å), and is 8.1 Å thick, with its lowest 57% of atoms held and Al outermost. In rev-vdW-DF2 it had the lowest surface energy of 23 endings of 9 low-index faces that aren't polar, each in its smallest cell, at chemical potentials midway between those of the film's equilibria with its two neighbouring solids. In rev-vdW-DF2's tests of this slab with Cl, CO and an adatom, a finer k-mesh than the energies' moved an energy of adsorption by up to 0.03 eV (1.9%), a wider cell (where the site was the same) by 0.007 eV (0.5%), and more held layers by 0.07 eV (4.5%), where the percentages are of those energies' mean size.", "method": "Plane-wave PAW DFT in our DFT code. rev-vdW-DF2 made the structures and vibrations, from starts that learned potentials proposed, and r²SCAN+rVV10, optB88-vdW and RPBE are single points on those structures. optB88-vdW is close kin to rev-vdW-DF2, so their agreement shows little. RPBE has no dispersion, so it binds large fragments too weakly, to the slab and to each other. A star marks what is adsorbed. Energies are electronic, with no zero-point energy unless they say so. PET-MAD ran with D3 dispersion. The slab is Al66Ti18, with its lowest 48 atoms held, in a cell of 1.40 nm² by 27.5 Å, with a dipole correction. Its k-mesh is 2×2 shifted for structures and 3×3 shifted for energies, which are extrapolated from a Gaussian smearing of 0.2 eV. Each energy had a search for lower electronic states. rev-vdW-DF2's also tested for a magnet, and the other methods have spin only where it found one. In a bond or a structure the slab's atoms are marked (s) and the layer's (l), and z is from the slab's highest atom under the layer alone. Atoms count as bonded within 1.22 times the sum of their covalent radii plus 0.1 Å, and hollows of different stacking aren't told apart. Wavenumbers are with the slab held still, so by the reduced mass the stretch of a bond to one of its atoms is too low, by up to about half where that atom is much the lighter. The layer is held still too, so the stretch of a heavy atom's bond to one of its light atoms can be several times too low. The layer serves as the surface. Its atoms stay near their places in the lowest arrangement found in which all touch the slab, and none of the slab's moves by over about 1.8 Å. Each energy is taken against that layer alone. Whatever the equation names is added to the whole layer. Whether such a layer would form, or last at a process's temperature, isn't tested here. Each reactant and product is at its lowest found, in a cell of its own with the whole layer.", "the_layer_alone_in_rev-vdW-DF2": {"copies_by_their_bonds": {"Al to 1 Al": 12, "Al to 5 Al": 6, "Al to 4 Al and 1 Ti": 6}, "contacts_of_bonding_length_between_copies": {"Al–Al": 72}}, "search": "The learned potential PET-MAD began 18 scans and 40 guesses with the bonds half made, and refined the lowest. DFT tried 3 of its lowest paths, and a lower one may exist. Moves between sites are taken to be faster than the step.", "known_errors": ["Against 15 barriers of small molecules on Ru, Rh, Ir and NiAl, derived from measurements (three are those of functionals that match molecular beams, one of them RPBE), the mean absolute error was 0.41 eV (46% of the mean size) in rev-vdW-DF2, 0.50 (55%) in r²SCAN+rVV10, 0.35 (39%) in optB88-vdW and 0.16 (18%) in RPBE. On average rev-vdW-DF2 put the 7 from the gas 0.56 eV (77%) too low, the 5 splittings on the surface 0.29 eV (31%) too low and the 3 recombinations 0.28 eV (22%) too high. In rev-vdW-DF2, 29 differences between them of over 0.2 eV (0.87 on average) were 58% off, and 86% had the right sign. So rev-vdW-DF2 missed our pass mark (0.2 eV and 25%, with differences under 50% off and 85% right in sign). RPBE met it. Trends between faces are barely tested. No measured case had a halogen, a precursor or a large ligand, or was on Mo or a silicide.", "In all 26 whole reactions that were checked against tabulated enthalpies (of metal halides, carbonyls and RuO₄), all four methods put the way from the gaseous precursor to the film too far uphill, by a mean 1.6 to 1.9 eV a molecule (47% to 57% of the mean size). Their spread doesn't show this error, and how it's shared among the steps is unknown.", "That check is of clean faces. Among spectators only two values were checked, water's binding among O on Ru and CO's barrier to burning among O on Rh (with 0.44 of a layer, against the measured 0.5), and the mean absolute error was 0.18 eV (20% of the mean size) in rev-vdW-DF2, 0.33 (37%) in r²SCAN+rVV10, 0.18 (21%) in optB88-vdW and 0.27 (30%) in RPBE. These are too few for a pass.", "A lower arrangement may exist. A fragment that is no step's reactant has seldom had such a start.", "Of 161 random states and tops on covered faces, a search twice as long from another seed found one lower by over 0.1 eV for 29 (18%), by 1.12 eV at most, and only a higher one for 25. It found one for 1 of the 2 that had none.", "In 14 random cases with no spin in the narrower cells, VASP's r²SCAN+rVV10 gave the saddles' heights over their two ends within 0.008 eV of this program's on average (1.0% of their mean size), and 0.04 eV at worst."], "outcome": "The top is a saddle that was converged on DFT's forces, with a negative curvature along its mode. DFT relaxations from its two sides gave the structures before and after it. Those could stop at 0.05 eV/Å, so either may be a shelf and no true minimum.", "top_above_the_reactants_eV": {"covered": {"rev-vdW-DF2": 0.02, "r²SCAN+rVV10": 0.05, "optB88-vdW": 0.01, "RPBE": 0.02, "range": "0.04 eV, of values near zero (0.04 eV without RPBE)"}, "clean": {"rev-vdW-DF2": 0.09, "r²SCAN+rVV10": 0.04, "optB88-vdW": 0.08, "RPBE": 0.05}}, "top_above_the_free_molecule_eV": {"covered": {"rev-vdW-DF2": -1.74, "r²SCAN+rVV10": -1.83, "optB88-vdW": -1.74, "RPBE": -0.19, "range": "1.64 eV, 119% of their mean size (0.09 eV without RPBE)", "signs": "agree"}, "clean": {"rev-vdW-DF2": -2.35, "r²SCAN+rVV10": -2.63, "optB88-vdW": -2.33, "RPBE": -1.0}}, "rise_of_the_top_from_the_clean_face_eV": {"rev-vdW-DF2": 0.61, "r²SCAN+rVV10": 0.8, "optB88-vdW": 0.59, "RPBE": 0.81, "range": "0.22 eV, 31% of their mean size (0.21 eV without RPBE)", "signs": "agree"}, "rates": {"about": "By transition-state theory, at kT/h over the highest in free energy of the top and the two sides, with no tunnelling, diffusion or count of equivalent paths. Where two fragments meet, a constant is per site, and is to be multiplied by both coverages. The adsorbate's atoms vibrate harmonically on a rigid slab, with imaginary modes and those under 50 cm⁻¹ raised to that, which understates the entropy of what is loosely bound. They leave out the layer's own vibrations and the entropy of its arrangements. The products apart have no energy here, so no rise to them is counted.", "°C": [200, 300, 400], "forward": {"rev-vdW-DF2_zero_point_change_to_the_top_eV": 0.0, "rev-vdW-DF2_prefactor_over_the_top_at_300_°C_per_s": "1.6e+12", "log10_rate_constant_per_s": {"rev-vdW-DF2": [12.0, 12.1, 12.1], "r²SCAN+rVV10": [11.7, 11.8, 11.8], "optB88-vdW": [12.1, 12.1, 12.2], "RPBE": [12.1, 12.1, 12.1], "range": [0.4, 0.3, 0.4], "range_without_RPBE": [0.4, 0.3, 0.4]}}, "from_the_gas": {"about": "Of an ideal gas that is trapped at every collision, and then either leaves or takes this step, on 15 sites a nm².", "collisions_per_site_and_s_at_10_Pa": [3400.0, 3100.0, 2900.0], "log10_chance_per_collision": {"rev-vdW-DF2": [0.0, 0.0, 0.0], "r²SCAN+rVV10": [0.0, 0.0, 0.0], "optB88-vdW": [0.0, 0.0, 0.0], "RPBE": [-3.5, -3.6, -3.7], "range": [3.5, 3.6, 3.7], "range_without_RPBE": [0.0, 0.0, 0.0]}}}, "in_rev-vdW-DF2": {"apart": {"TiI4*": "Ti to 6 Al; I to 2 Al; I to 1 Al (×3)"}, "along_the_path": {"before": {"eV_against_the_top_on_the_structures_mesh": 0.0, "parting_Ti1–I5_Å": 3.05, "bonded": "Ti to 6 Al; I to 2 Al (×2); I to 1 Al (×2)"}, "top": {"eV_against_the_top_on_the_structures_mesh": 0.0, "parting_Ti1–I5_Å": 3.32, "bonded": "Ti to 6 Al; I to 1 Al (×3); I to 2 Al"}, "after": {"eV_against_the_top_on_the_structures_mesh": -0.31, "parting_Ti1–I5_Å": 4.88, "bonded": "Ti to 6 Al; I to 1 Al (×3); I to 2 Al"}}, "at_the_top": {"bonds_to_the_slab_Å": {"Ti1–Al(l)": [2.71, 2.78, 2.78, 2.83, 2.93, 3.21], "I2–Al(l)": [2.96], "I3–Al(l)": [2.65], "I4–Al(l)": [2.81], "I5–Al(l)": [2.85, 2.86]}, "own_bonds_Å": {"Ti1–I2": 2.81, "Ti1–I3": 3.2, "Ti1–I4": 2.98, "Ti1–I5": 3.32}, "bader_charge_e": -1.46, "bader_charges_e": {"Ti1": 1.03, "I2": -0.58, "I3": -0.66, "I4": -0.61, "I5": -0.65}, "work_function_eV": {"the_layer_alone": 4.32, "with_it": 4.62}, "moment_of_the_cell_μB": 0.74, "wavenumbers_cm-1": "5 22 27 34 53 58 60 64 80 87 92 106 142 171 203", "structure_Å": "Ti1 0.00 0.00 3.98; I2 2.50 0.42 5.20; I3 -0.78 2.58 5.72; I4 -2.64 -0.73 5.15; I5 0.59 -3.08 5.05; Al(l) 1.82 1.93 2.75; Al(l) 2.14 -2.12 2.86; Al(l) -0.90 2.47 3.07; Al(l) 0.77 -0.23 1.39; Al(l) -0.76 -2.32 2.65; Al(l) -1.90 0.23 1.90; Al(l) -3.45 -2.18 2.89"}}, "doubts": ["Some of these results are doubtful; see the notes after them."], "notes_on_the_results": {"doubts": ["In rev-vdW-DF2 1 of 5 starts of TiI4* didn't stay as they were. The lowest of those became TiI3* + I*, 0.19 eV below the given state, which may be short-lived.", "On PET-MAD 14 of 112 starts of TiI4* broke up, so it may split as it lands. Its state is only the lowest that stayed whole.", "TiI4* on the clean face has a moment in r²SCAN+rVV10 that differs from rev-vdW-DF2's by over 2 μB, so that energy may include the slab's own magnetism.", "On a rigid slab the saddle has no imaginary mode, so its lowest one is left out of the rates.", "The clean face's top has a moment in r²SCAN+rVV10 that differs from rev-vdW-DF2's by over 2 μB, so that energy may include the slab's own magnetism."]}, "run_times": ["a search for a fragment's layers with the learned potential PET-MAD (114 atoms): 1,811 s on 16 vCPUs (AMD EPYC).", "anneals by molecular dynamics, and relaxations with a learned potential, and not DFT (108 atoms): 63 s on one shared H100.", "relaxations with a learned potential, and not DFT (108 atoms): 2 s on one shared H100.", "rev-vdW-DF2 relaxation of a slab in our DFT code, 4 runs (108 atoms): 74 to 128 s each on 16 vCPUs (AMD EPYC, Intel Xeon).", "rev-vdW-DF2 single point on a slab in our DFT code, with a search for lower electronic states, 3 runs (108 atoms): 50 to 234 s each on 16 vCPUs (AMD EPYC, Intel Xeon).", "a search for a fragment's poses with the learned potential PET-MAD (113 atoms): 1,645 s on 16 vCPUs (Intel Xeon).", "a search for a step's saddles with the learned potential PET-MAD (113 atoms): 1,283 s on 16 vCPUs (AMD EPYC).", "rev-vdW-DF2 search for a saddle and its ends in our DFT code, with the learned potential PET-MAD choosing the steps (113 atoms): 2,446 s on 16 vCPUs (AMD EPYC).", "r²SCAN+rVV10 single point on a slab in our DFT code, with a search for lower electronic states (108 atoms): 112 s on 16 vCPUs (AMD EPYC).", "optB88-vdW single point on a slab in our DFT code, with a search for lower electronic states (108 atoms): 67 s on 16 vCPUs (Intel Xeon).", "RPBE single point on a slab in our DFT code, with a search for lower electronic states (108 atoms): 28 s on 16 vCPUs (AMD EPYC).", "rev-vdW-DF2 single point on a slab in our DFT code, with a search for lower electronic states (113 atoms): 414 s on 32 vCPUs (AMD EPYC).", "r²SCAN+rVV10 single point on a slab in our DFT code, with a search for lower electronic states (113 atoms): 195 s on 32 vCPUs (AMD EPYC).", "optB88-vdW single point on a slab in our DFT code, with a search for lower electronic states (113 atoms): 286 s on 32 vCPUs (Intel Xeon).", "RPBE single point on a slab in our DFT code, with a search for lower electronic states (113 atoms): 221 s on 32 vCPUs (AMD EPYC).", "rev-vdW-DF2 force constants of an adsorbate by finite differences in our DFT code (113 atoms): 718 s on 16 vCPUs (AMD EPYC)."]}